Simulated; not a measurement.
{"formula": "LuSe2Br2", "space_group": "P-1", "property": "relaxed structure and formation energy", "method": {"name": "r²SCAN+rVV10", "program": "dft", "known_error": "On layered crystals in our tests, it missed measured formation enthalpies by 0.08 eV per atom and volumes by 1.9% on average. Its competing phases and elements may have used any of our builds. Put on one zero, their energies agreed within 0.13 meV per atom in nine of ten, but about one magnetic run in fifty ended in another state."}, "notes": ["The hull is built from a list of measured and predicted phases of these elements, in the same method. Most of those were relaxed by a learned potential and then loosely by DFT, which in a few left the potential's cell as it was.", "A label such as Se1 counts that element's sites, in the structure's order.", "The formation energy is relative to hcp Lu (ferromagnetic in r²SCAN+rVV10, unlike the real metal; the moments lower that metal by about 25 meV per Lu atom), trigonal Se and solid Br₂.", "Our list of phases has no other structure of this formula, so none was compared.", "The gap in r²SCAN+rVV10 is typically 20 to 30% too narrow, by our tests."], "structure": {"cell": {"a": 7.06, "b": 7.626, "c": 7.86, "alpha": 121.56, "beta": 87.1, "gamma": 117.17}, "sites": [["Lu", "2i", 0.1626, 0.3261, 0.4969], ["Se", "2i", 0.069, 0.1919, 0.794], ["Se", "2i", 0.2382, 0.9511, 0.4269], ["Br", "2i", 0.1519, 0.7315, 0.7649], ["Br", "2i", 0.4105, 0.3871, 0.2347]], "relaxed_in": "r²SCAN+rVV10", "before_relaxation": {"source": "a calculated one from the Alexandria database", "space_group": "P-1", "cell": {"a": 7.261, "b": 7.73, "c": 8.091, "alpha": 115.27, "beta": 90.76, "gamma": 117.81}, "sites": [["Lu", "2i", 0.1655, 0.3331, 0.4996], ["Se", "2i", 0.0628, 0.1561, 0.7693], ["Se", "2i", 0.2367, 0.9696, 0.4481], ["Br", "2i", 0.1244, 0.6831, 0.7507], ["Br", "2i", 0.4138, 0.3925, 0.25]]}}, "values": {"formation_energy_eV_per_atom": -1.374, "energy_above_hull_meV_per_atom": 75, "cohesive_energy_eV_per_atom": 3.97, "band_gap_eV": 1.36, "gap_is_direct": false, "least_direct_gap_eV": 1.51, "density_g_per_cm3": 5.27, "volume_Å3_per_atom": 31.07, "magnetic_order": "none", "dimensions_of_bonding": 2, "is_polar": false, "nearest_neighbours_Å": {"Se–Se": 2.27, "Lu–Br": 2.72}, "neighbours": {"Lu": "4 Br (2 at 2.72, 1 at 2.83 and 1 at 2.85 Å) and 4 Se (1 at 2.91, 2 at 2.92 and 1 at 2.94 Å)", "Se1": "1 Se at 2.27 Å and 2 Lu at 2.92 and 2.94 Å", "Se2": "1 Se at 2.27 Å and 2 Lu at 2.91 and 2.92 Å", "Br1": "2 Lu at 2.72 and 2.83 Å (99° apart)", "Br2": "2 Lu at 2.72 and 2.85 Å (99° apart)"}, "lowest_mixture_of_other_formulas": [{"formula": "LuBr3", "space_group": "C2/m", "share_of_atoms": 0.4, "formation_energy_eV_per_atom": -2.062, "structure_is_by_analogy": true}, {"formula": "LuSeBr", "space_group": "Pmmn", "share_of_atoms": 0.3, "formation_energy_eV_per_atom": -2.083, "structure_is_by_analogy": true}, {"formula": "Se", "share_of_atoms": 0.3}], "energy_above_that_mixture_meV_per_atom": 75}, "notes_on_the_results": {"notes": ["DFT reaches this structure both by itself and after a learned potential has taken the relaxation's first steps. No distortion of lower symmetry was looked for, except any that an order of spins or orbitals brings, so the crystal may be unstable against one.", "Through its 4 Se and 4 Br, Lu shares a face with 1 Lu, and edges with 2 Lu.", "The strongest bonds, judged by their lengths, form layers, and the shortest contact between those is Se–Br at 3.49 Å.", "No moments survive from a start with parallel spins.", "The band gap is indirect, from the zone-boundary point k = (0.5, 0, −0.5) to a point near k = (−0.17, 0.44, 0.03). The least direct gap lies at a point near k = (−0.23, 0.01, 0.27). Here k is in the reciprocal axes of the conventional cell."]}, "run_times": {"relaxation_and_ground_state": ["The learned potential PET-MAD, first guess at the structure, which DFT may not use (10 atoms): 16 s on 4 vCPUs (AMD EPYC).", "r²SCAN+rVV10 single point, 2 runs (10 atoms, 36 k-points, spin-polarised): 10 to 19 s each on 16 vCPUs (Intel Xeon).", "r²SCAN+rVV10 relaxation, 4 runs (10 atoms): from 5 s (3×3×3 k-mesh, 7 steps) to 26 s (36 k-points, 10 steps) on 16 vCPUs, summing to 53 s.", "r²SCAN+rVV10 single point with band energies, 3 runs (10 atoms, 36 k-points): from 10 s (bands at 60 k-points) to 13 s (bands at 112 k-points) on 16 vCPUs (Intel Xeon), summing to 35 s.", "Together these used 32 vCPU-minutes."]}}